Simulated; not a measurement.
{"formula": "Yb2CoIrO6", "space_group": "C2/m", "property": "magnetic ground state among collinear orders", "method": {"name": "r²SCAN+U (U = 2.3 eV on Co)", "program": "dft", "known_error": "On oxides and halides with a U in our tests, it told rightly whether a magnet has a net moment or is an antiferromagnet in 158 of 184, missed measured ordered moments by 0.3 μB on average, and gave an order to 10 of 11 that really have none."}, "notes": ["The moments are spins alone, and a site's is that within a sphere whose radius is about 0.4 of its atom's shortest bond. That holds only a third to three quarters of a 4d or 5d ion's spin.", "A label such as O1 counts that element's sites, in the structure's order.", "The values with spin–orbit coupling rest on a further run, with no atom moved and the spins started along c. All the others leave it out.", "The polarisation is averaged over about 0.1 eV, and is negative since it favours the spin of the negative moments.", "r²SCAN binds trivalent Yb too weakly, by about 0.6 eV for each Yb atom beyond its usual error, and divalent YbCl₂ by 0.4, in our tests against measurement. It also puts Yb's filled 4f levels too high, which narrows the gap of a compound of divalent Yb or closes it.", "The magnetic orders were compared without spin–orbit coupling, which is strong on Ir, and can change which is lowest."], "caution": "Some of these results are doubtful; see the notes after them.", "values": {"magnetic_order": "ferrimagnetic", "kind_of_order_is_decided_in_this_method": true, "net_moment_μB_per_formula_unit": 0.0, "site_moments_μB": {"Yb": 0.74, "Co": -2.48, "Ir": 0.59, "O1": 0.1, "O2": 0.03}, "spin_polarisation_at_fermi_level_percent": -100, "whole_band_gap_of_the_insulating_spin_eV": 2.48, "with_spin_orbit": {"sizes_of_spin_moments_μB": {"Yb": 0.66, "Co": 2.49, "Ir": 0.49}, "net_spin_moment_μB_per_formula_unit": 0.4}, "without_it_on_the_same_k_points": {"sizes_of_spin_moments_μB": {"Yb": 0.74, "Co": 2.48, "Ir": 0.59}, "net_spin_moment_μB_per_formula_unit": 0.0}, "list_of_orders": [{"order": "the ground state's order (spins opposed in none of the Co–Co pairs at 5.33 Å, none at 5.52 Å, none of the Yb–Yb pairs at 3.58 Å and all of the Co–Yb pairs at 3.23 Å)", "energy_meV_per_magnetic_atom": -15.7}, {"order": "spins opposed in none of the Co–Co pairs at 5.33 Å, none at 5.52 Å, all of the Yb–Yb pairs at 3.58 Å and half of the Co–Yb pairs at 3.23 Å", "energy_meV_per_magnetic_atom": -6.2}, {"order": "spins opposed in none of the Co–Co pairs at 5.33 Å, all at 5.52 Å, all of the Yb–Yb pairs at 3.58 Å and all of the Co–Yb pairs at 3.23 Å", "energy_meV_per_magnetic_atom": -0.8}, {"order": "parallel spins on Yb and Co with Ir opposed (0.5 μB on Ir)", "energy_meV_per_magnetic_atom": 0}, {"order": "spins opposed in all of the Co–Co pairs at 5.33 Å, half at 5.52 Å, half of the Yb–Yb pairs at 3.58 Å and none of the Co–Yb pairs at 3.23 Å", "energy_meV_per_magnetic_atom": 0.0}]}, "structure": {"cell": {"a": 9.65, "b": 5.331, "c": 5.43, "beta": 123.98}, "sites": [["Yb", "4i", 0.2466, 0, 0.7174], ["Co", "2a", 0, 0, 0], ["Ir", "2d", 0, 0.5, 0.5], ["O", "4i", 0.2665, 0, 0.1437], ["O", "8j", 0.0752, 0.2518, 0.3238]], "relaxed_in": "r²SCAN+U (U = 2.3 eV on Co)", "starting_structure": "a calculated one from the Alexandria database"}, "ground_state": {"method": "r²SCAN+U", "program": "dft", "energy_above_hull_meV_per_atom": 113}, "notes_on_the_results": {"notes": ["By their coarse meshes of k-points, the list's energies can be several meV off.", "Another structure of this formula, one built by analogy with a form of Ca₂CoIrO₆, in space group P2_1/c, is not calculated here, and lies about 105 meV per atom below the crystal by learned potentials' estimate. Such an estimate is often off by about 20 meV per atom. The estimate rests on a structure that a learned potential relaxed, and DFT didn't.", "Co and Ir spins are opposed in all of the Co–Ir pairs at 3.80 Å and in all at 4.00 Å. The pairs of Co and Ir spins that O bridges at over 140° are Co–O–Ir at 3.80 Å (145°) and 4.00 Å (143°), all opposed.", "This is the lowest state found from 17 collinear starts. The list's distances and energies, per Yb or Co or Ir atom, are from rougher runs with fewer k-points, on the structure relaxed from parallel spins. With the two compared states relaxed and with the full k-points, this state lies 16.0 meV per Yb or Co or Ir atom below the state whose large Yb and Co spins are parallel. The list leaves out further states, from +3.4 up.", "The electrons with a U may settle in several states, and this is the lowest that a search found in this cell.", "It is a half-metal, with its gap in the spin of the positive moments.", "The crystal comes out as a metal with its U, which suits insulators: a U favours moments, and an order of charges or orbitals that would open a gap can be missed."]}}